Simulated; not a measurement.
{"formula": "Mg2VN3", "space_group": "Cmc2_1", "property": "point defect", "of": {"defect": "Mo on V's site"}, "method": {"name": "r²SCAN supercell at one k-point, searched from several starting structures in PBEsol, corrected for its size, and set against HSE06's band edges", "program": "VASP 6.6.1, with our DFT code for the band edges and the permittivity, and pydefect 0.10.1 for the correction"}, "notes": ["Charges from +1 to −1 were calculated, in a supercell of 72 atoms whose images lie 9.8 Å apart. There, at one mean-value k-point, away from Γ, VASP relaxed ten defect structures with PBEsol, and then, with r²SCAN, the best at each charge that the defect held. A relaxation stops, often at its first step in the second functional, once it is predicted to gain under 4 meV more in the first or 8 meV in the second, and that gain is counted. One that runs out of steps may have up to 50 meV left. The size correction (after Kumagai and Oba) uses a static permittivity of 10.4 to 14.4 by axis.", "Where Mo has a partly filled d or f shell, its levels are less sure, since r²SCAN misplaces such a shell.", "Each charge's spin was chosen at a k-point that splits degenerate levels, and in PBEsol unless another came close there, so a higher one may be the true one. Only the nearest neighbours are listed, so longer bonds may be left out. HSE06 often makes so wide a gap too narrow, by a few tenths of an eV or, in the widest, by over 2 eV, so levels may lie further from one edge or both than is given, and one just inside the true gap may be missed. The edges' error also passes into the formation energies of charged states, and of those with a shallow or localised carrier.", "The remaining notes are on the crystal's structure and ground state.", "The gap in r²SCAN is typically 20 to 30% too narrow, by our tests."], "caution": "Some of these results are doubtful; see the notes after them.", "structure": {"cell": {"a": 9.849, "b": 5.788, "c": 5.05}, "sites": [["Mg", "8b", 0.1648, 0.1661, 0], ["V", "4a", 0, 0.3361, 0.4943], ["N", "4a", 0, 0.3641, 0.1296], ["N", "8b", 0.1484, 0.1839, 0.5824]], "relaxed_in": "r²SCAN", "starting_structure": "a calculated one from the Materials Project"}, "values": {"host_band_gap_eV": 3.06, "stable_charges": [1, 0], "further_charges_may_be_stable": true, "transition_levels": [{"charges": "+1/0", "above_valence_band_eV": 2.42, "below_conduction_band_eV": 0.63, "kind": "electron localised at the defect"}], "formation_energy_with_fermi_level_at_valence_band_top_eV": {"+1": -1.42, "0": 1.0}, "formation_energy_with_fermi_level_in_mid_gap_eV": 0.1, "growth_for_these_energies": {"favours_the_defect": "most", "chemical_potentials_from_elements_at_0_K_eV": {"Mo": -1.35, "V": -2.17}, "in_equilibrium_with": ["N₂ gas at 1000 K and 1 bar", "solid Mg₃N₂ from the Materials Project", "solid MgMoN₂ from the Materials Project"]}, "unpaired_electrons": {"+1": 0, "0": 1}, "capture_of_a_carrier": {"charge_before": 0, "captures": "hole", "zero_phonon_line_eV": 2.42, "relaxation_energy_eV": 0.45, "mean_phonon_energy_meV": 84, "huang_rhys_factor": 5.4, "classical_barrier_to_nonradiative_capture_eV": 2.15, "emission_peak_if_radiative_eV": 1.97, "emission_width_at_300_K_eV": 0.48}}, "ground_state": {"method": "r²SCAN", "program": "our DFT code", "energy_above_hull_meV_per_atom": 0, "magnetic_order": "none"}, "notes_on_the_results": {"notes": ["Aligned by the mean electrostatic potential, HSE06's valence-band top lies 0.51 eV below r²SCAN's, and its conduction-band bottom 0.38 eV above r²SCAN's, whose gap is 2.17 eV with the supercell's settings. Unless it is said below, a deep level stays put while those edges move, so its depth changes by that edge's shift.", "At the level (+1/0) the electron is localised on a single V (one with 4 N neighbours). Its energy is taken from the orbital that it fills, in the distorted cell with that orbital empty, since r²SCAN would spread it out, and moves with the conduction-band bottom from r²SCAN to HSE06.", "At a charge of +1, it has 4 N at 1.82 to 1.90 Å, where V had 4 N at 1.76 to 1.86 Å. At a charge of −1, it has 4 N at 1.84 to 1.96 Å, where V had 4 N at 1.76 to 1.86 Å. At a charge of 0 the defect has the localised electron. 46% of its orbital is on one V, with 18% on one Mo and 17% in all on two more V, up to 5.0 Å away. The first V's 4 bonds to N, of 1.76 to 1.91 Å, lengthen by between 0.02 and 0.07 Å.", "At a charge of 0 the defect can capture a hole from the valence-band top, which frees 2.42 eV. The atoms then move, by 1.0 amu^½ Å in mass-weighted distance, and give 0.45 eV to phonons, so the emission peaks at 1.97 eV. Of that relaxation, 0.18 eV is the correction for the cell's size, mostly for the ions' polarisation beyond it. The motion and its forces are only those within the cell. By the forces that set off that motion, the phonons' mean energy is 84 meV, and so the Huang–Rhys factor is 5.4. That makes the band 0.46 eV wide at half its height in the cold, and 0.48 eV at 300 K. The two states' parabolas cross 2.1 eV up, which is the classical barrier to capture without light. Any error in HSE06's gap passes into these energies. Stiff modes rule the phonons' mean energy, so the Huang–Rhys factor is a lower bound. This isn't the light of a transition within Mo's own d or f shells, which wasn't calculated. In our tests in GaN, this method's emission peaks were 0.15 to 0.9 eV too low.", "The energy at a charge of −1 turns on whether one of its orbitals shifts with a band edge from r²SCAN to HSE06, so neither that nor its levels are settled. Whether a charge more negative than 0 is stable isn't known, since that turns on an energy that this method can't give.", "These numbers aren't settled, and are only for information. With the Fermi level at the valence-band top, the formation energy came out at 4.01 eV at a charge of −1. Counted from the valence-band top, the runs put the level (0/−1) at 3.01 eV.", "N₂ is taken as no richer than at 1000 K and 1 bar, and all else is at 0 K. With the Fermi level less than 1.42 eV above the valence-band top its energy is below zero, so it would form until it had pushed the Fermi level back."], "on_the_method": {"known_error": "Twenty donors' levels were 0.15 eV from measured ones on average, but the seven deeper than 0.1 eV were 0.4 off and the worst 1.4; formation energies were 0.5 eV off for Schottky and Frenkel pairs, nearly all in halides, and a like calculation of neutral oxygen vacancies was 0.8 eV off."}}, "run_times": {"this_property": ["Our DFT code, r²SCAN single point (12 atoms, 72 k-points): 5 s on 4 vCPUs (Intel Xeon 6975P-C).", "Our DFT code, HSE06 single point with band energies (12 atoms, 64 k-points, bands at 4 k-points): 47 s on 16 vCPUs (Intel Xeon).", "Our DFT code, r²SCAN single point with band energies (12 atoms, 126 k-points, bands at 4 k-points): 15 s on 4 vCPUs (Intel Xeon).", "Our DFT code, r²SCAN DFPT Γ-point phonons, permittivity and Born charges with their ground state (12 atoms, 96 k-points, further k-points of its own for the field's response): 87 s on 4 vCPUs (Intel Xeon Platinum 8175M).", "pydefect, finite-size charge corrections, 16 runs: 2 to 3 s each on 4 vCPUs (AMD EPYC), summing to 36 s.", "Its runs, timed or not, include those on the perfect crystal, and any on an element, but not those behind its hull of competing phases."]}}